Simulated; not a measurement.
{"formula": "LiNbCl6", "space_group": "R-3", "property": "point defect", "of": {"defect": "Mo on Nb's site"}, "method": {"name": "r²SCAN+rVV10 supercell at one k-point, searched from several starting structures in PBEsol, relaxed in VASP, given its energies by single points in our DFT code, corrected for its size, and set against HSE06's band edges", "program": "VASP 6.6.1 for the supercells' structures, with our DFT code for their energies, our DFT code for the band edges and the permittivity, and pydefect 0.10.1 for the correction", "known_error": "Twenty donors' levels were 0.15 eV from measured ones on average, but the seven deeper than 0.1 eV were 0.4 off and the worst 1.4; formation energies were 0.5 eV off for Schottky and Frenkel pairs, nearly all in halides, and a like calculation of neutral oxygen vacancies was 0.8 eV off. All those tests but the oxygen vacancies' had VASP's energies for the supercells, and not our DFT code's. The cells weren't relaxed again in our DFT code, which would usually change the energies only slightly. A capture's relaxation and emission peak are more sensitive to that."}, "notes": ["Charges from +1 to −3 were calculated, in a supercell of 48 atoms whose images lie 10.9 Å apart. There, at one mean-value k-point, away from Γ, VASP relaxed 17 defect structures with PBEsol, and then, with r²SCAN+rVV10, the best at each charge that the defect held. A relaxation stops, often at its first step in the second functional, once it is predicted to gain under 4 meV more in the first or 8 meV in the second, and that gain is counted. One that runs out of steps may have up to 50 meV left. The size correction (after Kumagai and Oba) uses a static permittivity of 13.7 to 18.7 by axis.", "Where Mo has a partly filled d or f shell, its levels are less sure, since r²SCAN misplaces such a shell.", "Each charge's spin was chosen at a k-point that splits degenerate levels, and in PBEsol unless another came close there, so a higher one may be the true one. Only the nearest neighbours are listed, so longer bonds may be left out. HSE06 often makes so wide a gap too narrow, by a few tenths of an eV or, in the widest, by over 2 eV, so levels may lie further from one edge or both than is given, and one just inside the true gap may be missed. The edges' error also passes into the formation energies of charged states, and of those with a shallow or localised carrier.", "The remaining notes are on the crystal's structure and ground state.", "The gap of a halide in r²SCAN+rVV10 is typically 25 to 35% too narrow, by our tests."], "caution": "Some of these results are doubtful; see the notes after them.", "structure": {"cell": {"a": 6.137, "c": 16.871}, "sites": [["Li", "3a", 0, 0, 0], ["Nb", "3b", 0, 0, 0.5], ["Cl", "18f", 0, 0.3153, 0.5805]], "relaxed_in": "r²SCAN+rVV10", "starting_structure": "a calculated one from the Alexandria database"}, "values": {"host_band_gap_eV": 3.13, "stable_charges": [1, 0, -1], "transition_levels": [{"charges": "+1/0", "above_valence_band_eV": 1.59, "below_conduction_band_eV": 1.53}, {"charges": "0/-1", "above_valence_band_eV": 2.29, "below_conduction_band_eV": 0.84}], "formation_energy_with_fermi_level_at_valence_band_top_eV": {"+1": -0.61, "0": 0.99, "-1": 3.28, "-2": 6.41}, "formation_energy_with_fermi_level_in_mid_gap_eV": 0.96, "growth_for_these_energies": {"favours_the_defect": "most", "chemical_potentials_from_elements_at_0_K_eV": {"Mo": -1.46, "Nb": -3.47}, "in_equilibrium_with": ["the phases into which the crystal would decompose, in its place", "Cl₂ gas at 1000 K and 1 bar", "solid NbCl₅ from the Materials Project", "solid MoCl₃ from the Materials Project"]}, "unpaired_electrons": {"+1": 0, "0": 1, "-1": 2}, "capture_of_a_carrier": {"charge_before": 0, "captures": "hole", "zero_phonon_line_eV": 1.59, "relaxation_energy_eV": 0.51, "mean_phonon_energy_meV": 35, "huang_rhys_factor": 14.7, "classical_barrier_to_nonradiative_capture_eV": 0.57, "emission_peak_if_radiative_eV": 1.08, "emission_width_at_300_K_eV": 0.41}}, "ground_state": {"method": "r²SCAN+rVV10", "program": "our DFT code", "energy_above_hull_meV_per_atom": 21, "magnetic_order": "none"}, "notes_on_the_results": {"notes": ["The perfect crystal gains by a distortion that a defect or a carrier set off in another calculation, so it is probably unstable at 0 K, and these numbers are for the undistorted form.", "Aligned by the mean electrostatic potential, HSE06's valence-band top lies 0.51 eV below r²SCAN+rVV10's, and its conduction-band bottom 0.28 eV above r²SCAN+rVV10's, whose gap is 2.33 eV with the supercell's settings. Unless it is said below, a deep level stays put while those edges move, so its depth changes by that edge's shift.", "The formation energies and levels are from single points in our DFT code with r²SCAN+rVV10, at the same k-point, on the structures that VASP relaxed: the perfect cell's and the defect's at charges of +1, 0, −1, −2 and −3. The elements' energies are our DFT code's too, as the chemical potentials are. The structures, the spins, the orbitals that decide which states count and the relaxation that follows a capture are VASP's. So are r²SCAN's own gap and band edges above, and the energy by which the perfect crystal traps a carrier, which therefore compares only roughly with the energies here.", "At a charge of +1, it has 6 Cl at 2.30 Å, where Nb had 6 Cl at 2.36 Å. At a charge of 0, with one unpaired electron and 92% of the atoms' spin on one Mo, it has 6 Cl at 2.33 Å, where Nb had 6 Cl at 2.36 Å. At a charge of −1, with two unpaired electrons and 92% of the atoms' spin on one Mo, it has 6 Cl at 2.39 Å, where Nb had 6 Cl at 2.36 Å.", "These energies put the crystal 21 meV per atom above its competing phases of other formulas, which is within the functional's error, so it is taken as level with them, which narrows the chemical potentials' range or fixes them.", "At a charge of 0 the defect can capture a hole from the valence-band top, which frees 1.59 eV. The atoms then move, by 2.2 amu^½ Å in mass-weighted distance, and give 0.51 eV to phonons, so the emission peaks at 1.08 eV. Of that relaxation, 0.31 eV is the correction for the cell's size, mostly for the ions' polarisation beyond it. The motion and its forces are only those within the cell. By the forces that set off that motion, the phonons' mean energy is 35 meV, and so the Huang–Rhys factor is 15. That makes the band 0.31 eV wide at half its height in the cold, and 0.41 eV at 300 K. The two states' parabolas cross 0.57 eV up, which is the classical barrier to capture without light. Any error in HSE06's gap passes into these energies. Stiff modes rule the phonons' mean energy, so the Huang–Rhys factor is a lower bound. This isn't the light of a transition within Mo's own d or f shells, which wasn't calculated. The hole is taken from its band's edge, though by this method it first traps itself in this crystal, by 0.72 eV, which would lower the zero-phonon line by as much. In our tests in GaN, this method's emission peaks were 0.15 to 0.9 eV too low.", "With the Fermi level at the valence-band top, the formation energy is 11.54 eV at a charge of −3. By these runs that charge is never stable, and in a larger cell the defect may not keep it.", "Cl₂ is taken as no richer than at 1000 K and 1 bar, and all else is at 0 K. With the Fermi level less than 0.61 eV above the valence-band top its energy is below zero, so it would form until it had pushed the Fermi level back."]}, "run_times": {"this_property": ["Our DFT code, r²SCAN single point, 2 runs (8 atoms): 3 s (4×4×4 k-mesh) and 5 s (6×6×6 k-mesh) on 4 vCPUs (Intel Xeon).", "Our DFT code, r²SCAN single point with band energies, 4 runs (8 atoms): from 4 s (4×4×4 k-mesh, bands at 26 k-points) to 5 s (4×4×4 k-mesh, bands at 30 k-points) on 4 vCPUs (Intel Xeon), summing to 18 s.", "Our DFT code, HSE06 single point with band energies (8 atoms, 4×4×4 k-mesh, bands at 3 k-points): 22 s on 16 vCPUs (AMD EPYC).", "Our DFT code, r²SCAN DFPT Γ-point phonons, permittivity and Born charges with their ground state (8 atoms, 98 k-points, further k-points of its own for the field's response): 18 s on 16 vCPUs (AMD EPYC).", "pydefect, finite-size charge corrections, 21 runs: 2 to 3 s each on 4 vCPUs (AMD EPYC), summing to 46 s.", "Our DFT code, r²SCAN+rVV10 single point, 6 runs (48 atoms, 1 k-point): from 12 s (charged cell) to 1.8 min (spin-polarised, charged cell) on 4 vCPUs (Intel Xeon), summing to 5.7 min.", "Our DFT code, r²SCAN+rVV10 single point with band energies (8 atoms, 100 k-points, bands at 4 k-points): 10 s on 4 vCPUs (Intel Xeon).", "Its runs, timed or not, include those on the perfect crystal, and any on an element, but not those behind its hull of competing phases."]}}